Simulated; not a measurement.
{"formula": "CaFe2Ga9", "space_group": "P6/mmm", "property": "relaxed structure and formation energy", "method": {"name": "r²SCAN", "program": "dft", "known_error": "On magnetic metals in our tests, it missed measured formation enthalpies by 0.08 eV per atom and volumes by 2% on average. Its competing phases and elements may have used any of our builds. Put on one zero, their energies agreed within 0.13 meV per atom in nine of ten, but about one magnetic run in fifty ended in another state."}, "notes": ["A learned potential took the relaxation's first steps, and DFT finished it. No distortion of lower symmetry was looked for, except any that an order of spins or orbitals brings, so the crystal may be unstable against one.", "The hull is built from a list of measured and predicted phases of these elements, in the same method. Most of those were relaxed by a learned potential and then loosely by DFT, which in a few left the potential's cell as it was.", "In our tests the cohesive energies of 22 transition metals missed by 0.4 eV per atom on average, and a compound carries its elements' errors in proportion.", "The states at the Fermi level are averaged over about 0.1 eV.", "A label such as Ga1 counts that element's sites, in the structure's order.", "Our list of phases has no other structure of this formula, so none was compared.", "r²SCAN puts the magnetic metals Cr, Fe and Co too low in energy beside many of their compounds, so one that has been made can seem unstable, most of all where that element is among its competing phases. In our tests, the formation energies of CoSb, Co₂P, Zr₂Co, HfCo₂, FeGe, FeSi and Cr₃Si lay about 0.1 to 0.2 eV per atom above measured ones, but those of Pt's alloys with Cr or Fe (CrPt₃, FePt, FePt₃ and Fe₃Pt) lay about as far below.", "r²SCAN can give a metal moments that are too large, or that the real one lacks, and can choose the wrong order."], "structure": {"cell": {"a": 7.97, "c": 3.667}, "sites": [["Ca", "1a", 0, 0, 0], ["Fe", "2c", "1/3", "2/3", 0], ["Ga", "3f", 0.5, 0, 0], ["Ga", "6m", 0.203, 0.406, 0.5]], "relaxed_in": "r²SCAN", "before_relaxation": {"source": "a calculated one from the Alexandria database", "space_group": "P6/mmm", "cell": {"a": 8.095, "c": 3.631}, "sites": [["Ca", "1a", 0, 0, 0], ["Fe", "2c", "1/3", "2/3", 0], ["Ga", "3f", 0.5, 0, 0], ["Ga", "6m", 0.2026, 0.4052, 0.5]]}}, "values": {"formation_energy_eV_per_atom": -0.182, "energy_above_hull_meV_per_atom": 55, "cohesive_energy_eV_per_atom": 3.26, "band_gap_eV": 0.0, "states_at_fermi_level_per_eV_per_atom": 0.16, "unenhanced_sommerfeld_coefficient_mJ_per_K2_per_mol_of_atoms": 0.37, "density_g_per_cm3": 6.42, "volume_Å3_per_atom": 16.81, "magnetic_order": "antiferromagnetic", "kind_of_order_is_decided_in_this_method": true, "net_moment_μB_per_formula_unit": 0.0, "dimensions_of_bonding": 3, "is_polar": false, "nearest_neighbours_Å": {"Fe–Ga": 2.3, "Ca–Ga": 3.35}, "neighbours": {"Ca": "12 Ga at 3.35 Å and 2 Ca at 3.67 Å", "Fe": "9 Ga (3 at 2.30 and 6 at 2.57 Å) [tricapped trigonal prism]", "Ga1": "2 Fe at 2.30 Å (180° apart) and 8 Ga at 2.78 Å", "Ga2": "2 Fe at 2.57 Å, 8 Ga (4 at 2.78, 2 at 2.80 and 2 at 3.12 Å) and 2 Ca at 3.35 Å"}, "shortest_distances_of_other_pairs_Å": {"Fe–Fe": 3.67}, "lowest_mixture_of_other_formulas": [{"formula": "FeGa3", "space_group": "P4_2/mnm", "share_of_atoms": 0.467, "formation_energy_eV_per_atom": -0.103, "structure_is_from": "the Materials Project"}, {"formula": "CaGa4", "space_group": "I4/mmm", "share_of_atoms": 0.417, "formation_energy_eV_per_atom": -0.422, "structure_is_from": "the Materials Project"}, {"formula": "Fe3Ga4", "space_group": "C2/m", "share_of_atoms": 0.117, "formation_energy_eV_per_atom": -0.113, "structure_is_from": "the Materials Project"}], "energy_above_that_mixture_meV_per_atom": 55}, "notes_on_the_results": {"notes": ["The formation energy is relative to fcc Ca, ferromagnetic bcc Fe and α-Ga."]}, "run_times": {"relaxation_and_ground_state": ["The learned potential PET-OMat, first guess at the structure, which DFT may not use (12 atoms): 10 s on 4 vCPUs (AMD EPYC).", "r²SCAN single point, 10 runs (12 atoms): from 9 s (63 k-points, spin-polarised) to 27 s (432 k-points, spin-polarised, light settings) on 4 vCPUs (AMD EPYC), summing to 3.0 min.", "r²SCAN single point, 15 runs (spin-polarised): from 8 s (24 atoms, 5×5×5 k-mesh, light settings) to 74 s (24 atoms, 336 k-points) on 16 vCPUs, summing to 5.7 min.", "r²SCAN relaxation, 7 runs (spin-polarised): from 14 s (12 atoms, 275 k-points, 6 steps) to 66 s (24 atoms, 220 k-points, 4 steps) on 16 vCPUs, summing to 4.2 min.", "r²SCAN single point with band energies (12 atoms, 686 k-points, bands at 132 k-points, spin-polarised): 47 s on 16 vCPUs (AMD EPYC).", "Together these used 3.0 vCPU-hours."]}}